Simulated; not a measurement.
{"material": "amorphous Ge₁₉Te₈₁", "family": "selector and phase-change alloys", "design": {"base": "Te", "second": "Ge", "second_percent": 19, "third": null, "third_percent": 0, "fourth": null, "fourth_percent": 0}, "nominal_atomic_percent": {"Ge": 19.0, "Te": 81.0}, "method": "One cell of this glass, which learned potentials quenched from the melt and DFT then relaxed. One cell's values scatter about the glass's. The melts were cooled under a load, which was chosen to bring six trial glasses near their measured densities. So fast a quench leaves more disorder than a real glass has, and the composition may really crystallise or unmix. VASP then calculated the cells in r²SCAN+rVV10 at one k-point, without spin. A learned potential proposes how the ions follow a strain or a field, and directions in which it slides are pinned. That can leave one cell's modulus a fifth too high. The moduli are Voigt's averages, an upper bound. Neighbours are counted within 0.4 Å of the sum of their covalent radii but not across four-membered rings, and their means are over the atoms. The mean bond length averages each kind of bond's median. The formation energy is from the elements' crystals and molecules, with no correction. The electrons' responses are plain r²SCAN's. The spectrum is of independent electrons on a finer mesh, with the empty bands raised by HSE06's shift. Tauc's line is fitted where α is 100,000 to 400,000 per cm. The index is at 1550 nm, from that spectrum alone. The index leaves out the defects' absorption, below the Tauc gap or under 0.25 eV in r²SCAN. A nearly gapless cell's index can be a fifth from the others'.", "check_against_measurements": {"summary": "Against measurements on chalcogenide films and glasses, this method's mean error, and its root-mean-square error in a change, were: density 3% low and 4% (32 cases, and 1 with no value); Young's modulus 14% low and 20% (32 cases); index 7% high and 11% (18 cases); dielectric constant κ 4% high and 24% (8 cases, and 2 with no value); Tauc gap 22% low and 29% (27 cases). Over amorphous materials of all sorts, they were 1% high and 2% for 50 bond lengths, and 1% high and 13% for 53 coordination numbers. Between like materials the Tauc gap did no better than predicting no change. There were too few cases to judge dielectric constant κ. No formation energy or thermal conductivity was compared.", "properties": {"density": {"bar": "met", "least_change_taken_as_resolved": "10%"}, "Young's modulus": {"bar": "missed, with an error in a change of 20%, against a bar of 13% and 44% for predicting no change", "least_change_taken_as_resolved": "22%"}, "refractive index": {"bar": "missed, with an error in a change of 11%, against a bar of 3.5% and 22% for predicting no change", "least_change_taken_as_resolved": "13%"}, "mean bond length": {"bar": "missed, with an error in a change of 2.7% among films, against a bar of 2% and 22% for predicting no change", "least_change_taken_as_resolved": "4%"}, "mean coordination number": {"bar": "missed, with an error in a change of 13% (15% among films), against a bar of 10% and 69% for predicting no change", "least_change_taken_as_resolved": "17%"}}, "failed": {"Tauc gap, between like materials": "an error in a change of 29%, against a bar of 9% and 24% for predicting no change"}}, "atoms_in_the_cell": {"Ge": 19, "Te": 81}, "density_g_per_cm3": 5.496, "youngs_modulus_gpa": 19.517, "mean_coordination": 2.54, "mean_bond_length_angstrom": 2.723, "formation_energy_ev_per_atom": 0.084, "bulk_modulus_gpa": 17.325, "shear_modulus_gpa": 7.437, "failures": [], "structure_from_the_learned_potential": {"cubic_cell_side_angstrom": 15.08, "positions_angstrom": {"Ge": [[13.02, 1.037, 4.844], [2.417, 10.769, 3.068], [3.604, 9.584, 9.222], [14.308, 11.062, 4.831], [14.945, 14.372, 7.546], [14.444, 1.981, 10.282], [14.748, 4.276, 6.458], [7.902, 14.753, 5.859], [12.911, 8.606, 10.849], [4.001, 3.193, 13.707], [2.65, 12.305, 14.763], [14.289, 11.782, 1.304], [14.637, 2.368, 1.017], [7.721, 6.871, 8.443], [1.738, 5.728, 9.593], [5.959, 12.591, 12.78], [10.922, 2.292, 11.82], [12.724, 4.404, 3.441], [5.5, 10.349, 4.818]], "Te": [[1.619, 6.156, 12.323], [10.471, 13.005, 0.516], [14.988, 8.414, 9.183], [3.439, 12.127, 12.279], [4.186, 8.384, 14.33], [11.677, 6.564, 0.789], [4.718, 4.532, 0.775], [5.572, 3.476, 5.505], [7.351, 0.593, 2.058], [13.475, 6.862, 6.46], [6.772, 11.847, 0.046], [0.463, 0.998, 5.629], [3.461, 11.734, 5.849], [2.824, 6.499, 0.746], [10.637, 3.154, 9.411], [13.444, 13.565, 14.667], [8.783, 5.723, 10.634], [0.091, 13.055, 3.383], [2.675, 9.174, 6.796], [3.213, 4.498, 4.368], [7.177, 11.188, 10.978], [0.18, 3.972, 3.103], [12.457, 6.287, 11.982], [1.179, 10.248, 0.389], [6.601, 9.242, 6.965], [5.33, 0.217, 9.457], [14.06, 6.65, 14.176], [13.408, 2.329, 12.662], [13.549, 10.248, 12.754], [8.609, 9.102, 3.168], [9.193, 5.925, 6.474], [10.916, 12.157, 10.293], [7.454, 3.096, 14.064], [3.457, 3.476, 9.485], [10.958, 9.442, 9.32], [11.859, 3.245, 5.63], [12.714, 0.823, 2.266], [11.475, 6.487, 8.376], [4.264, 0.957, 6.775], [8.085, 1.496, 9.363], [11.759, 10.674, 4.302], [1.076, 14.444, 14.323], [12.283, 6.932, 3.704], [13.555, 12.301, 10.892], [5.348, 5.664, 7.98], [10.076, 14.96, 12.022], [8.262, 13.306, 8.008], [0.556, 8.968, 4.144], [8.866, 10.831, 6.92], [5.492, 14.564, 4.787], [9.71, 14.38, 3.996], [12.945, 0.375, 8.849], [5.597, 3.625, 11.695], [6.407, 8.349, 1.218], [1.631, 9.699, 10.993], [6.959, 7.093, 12.347], [8.278, 2.141, 6.641], [1.782, 0.818, 1.515], [11.611, 3.722, 1.171], [8.975, 2.403, 3.423], [1.838, 13.991, 9.176], [6.299, 0.084, 12.301], [8.614, 7.944, 14.344], [12.249, 10.174, 1.635], [9.835, 4.19, 13.371], [4.257, 8.607, 3.335], [14.393, 4.358, 9.207], [5.034, 11.828, 9.297], [4.302, 12.768, 1.576], [6.889, 5.952, 4.615], [11.715, 14.138, 5.961], [4.391, 0.668, 14.327], [7.393, 11.546, 3.468], [2.042, 5.749, 6.531], [1.89, 1.24, 10.778], [4.446, 7.276, 10.113], [9.31, 10.922, 13.992], [14.622, 11.744, 7.341], [1.453, 3.553, 13.242], [9.197, 0.304, 14.814], [8.271, 4.956, 2.45]]}}, "structure_relaxed_by_dft": {"cubic_cell_side_angstrom": 15.24, "positions_angstrom": {"Ge": [[13.061, 1.114, 5.004], [2.401, 10.868, 3.066], [3.572, 9.627, 9.261], [14.456, 11.326, 4.875], [15.223, 14.588, 7.578], [14.707, 2.022, 10.345], [14.814, 4.47, 6.548], [7.908, 14.849, 6.001], [13.03, 8.641, 11.04], [4.078, 3.212, 13.834], [2.651, 12.474, 14.85], [14.462, 12.008, 1.305], [14.786, 2.323, 1.139], [7.871, 6.93, 8.58], [1.741, 5.822, 9.663], [5.964, 12.662, 12.918], [11.068, 2.124, 11.795], [12.884, 4.417, 3.447], [5.462, 10.432, 4.836]], "Te": [[1.545, 6.176, 12.417], [10.599, 13.064, 0.554], [15.128, 8.381, 9.383], [3.425, 12.276, 12.337], [4.206, 8.226, 14.475], [11.68, 6.455, 0.709], [4.671, 4.384, 0.88], [5.676, 3.492, 5.717], [7.494, 0.656, 2.016], [13.651, 7.015, 6.375], [6.744, 12.039, 0.078], [0.391, 1.137, 5.678], [3.45, 11.788, 5.932], [2.843, 6.419, 0.796], [10.76, 3.206, 9.464], [13.601, 13.784, 14.825], [9.101, 5.811, 10.756], [0.165, 13.269, 3.378], [2.533, 9.293, 6.842], [3.344, 4.442, 4.417], [7.127, 11.237, 11.073], [0.207, 3.859, 3.262], [12.495, 6.354, 12.202], [1.157, 10.423, 0.395], [6.701, 9.335, 6.905], [5.514, 0.206, 9.708], [14.14, 6.6, 14.385], [13.541, 2.227, 12.685], [13.709, 10.268, 12.952], [8.677, 9.48, 3.036], [9.332, 6.067, 6.503], [10.977, 12.145, 10.554], [7.633, 3.18, 14.228], [3.655, 3.637, 9.471], [11.119, 9.464, 9.443], [11.959, 3.405, 5.677], [12.786, 0.806, 2.418], [11.71, 6.389, 8.289], [4.366, 1.083, 6.917], [8.126, 1.652, 9.53], [11.896, 11.054, 4.314], [1.074, 14.681, 14.466], [12.446, 6.953, 3.507], [13.65, 12.308, 11.071], [5.379, 5.807, 8.121], [10.136, 14.964, 11.998], [8.49, 13.339, 8.09], [0.492, 9.171, 4.197], [8.972, 10.916, 6.862], [5.475, 14.697, 4.967], [9.764, 14.473, 4.163], [13.274, 0.219, 9.105], [5.785, 3.766, 11.93], [6.399, 8.519, 1.205], [1.633, 9.819, 11.078], [7.333, 7.404, 12.398], [8.329, 2.106, 6.786], [1.822, 0.811, 1.516], [11.745, 3.58, 1.254], [8.971, 2.439, 3.524], [2.061, 14.301, 9.119], [6.478, 0.022, 12.463], [8.689, 8.162, 14.616], [12.502, 10.304, 1.743], [10.101, 3.997, 13.462], [4.225, 8.666, 3.349], [14.491, 4.462, 9.361], [5.031, 11.855, 9.368], [4.249, 12.988, 1.524], [6.956, 6.086, 4.688], [11.653, 14.535, 6.26], [4.437, 0.659, 14.4], [7.233, 11.781, 3.474], [2.038, 5.702, 6.463], [2.032, 1.34, 10.798], [4.547, 7.413, 10.269], [9.284, 11.257, 14.073], [14.907, 11.982, 7.364], [1.522, 3.577, 13.336], [9.273, 0.171, 14.986], [8.275, 4.979, 2.532]]}}, "run_times": ["melt and quench on a learned NEP in LAMMPS, and an anneal on PET-MAD-S 1.6, 6 runs (100 atoms): 616 to 664 s each on 4 vCPUs (Intel Xeon).", "r²SCAN+rVV10 relaxation in VASP, 6 runs (100 atoms): 676 to 3,062 s each on 16 vCPUs (AMD EPYC, Intel Xeon).", "r²SCAN response to a field in VASP, with no result, 3 runs: 84 to 164 s each on 16 vCPUs (AMD EPYC, Intel Xeon).", "r²SCAN+rVV10 elastic constants in VASP, 6 runs (100 atoms): 1,076 to 1,647 s each on 16 vCPUs (AMD EPYC, Intel Xeon).", "HSE06 levels in VASP, 4 runs (100 atoms): 221 to 251 s each on 16 vCPUs (Intel Xeon).", "r²SCAN optical spectrum in VASP, 4 runs (100 atoms): 482 to 752 s each on 16 vCPUs (AMD EPYC, Intel Xeon).", "r²SCAN response to a field in VASP (100 atoms): 3,636 s on 16 vCPUs (AMD EPYC).", "r²SCAN+rVV10 force constants in VASP (100 atoms): 693 s on 16 vCPUs (Intel Xeon)."]}